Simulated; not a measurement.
{"formula": "BaRuAl3", "space_group": "Pm-3m", "property": "orbital make-up of the electronic states", "method": {"name": "r²SCAN, with Löwdin's projections of the states", "program": "our DFT code", "known_error": "In our tests on 61 crystals, our DFT code and VASP agreed within 0.05 eV on a centre and 1 point on a share nine times in ten, but another choice of orbitals often changes a share by 10 to 60% of itself, and typically moves a centre by 0.1 eV, or by 0.3 for an early metal's d and 0.7 for a metal's p."}, "notes": ["Our DFT code projects the states on free atoms' orbitals, made orthogonal by Löwdin's method, and our own script averages over energy, so counts and shares are approximate.", "A shell's centre is the mean energy of the middle 80% of its filled states, over all its element's atoms, and its marks are the means around their 10% and 90% points. Its count includes its share of the bonds, so a formally empty shell has one too.", "Energies are from the Fermi level, and states are counted down to −12 eV, or −17 for Ba 5p and Al 3p. A shell may have gaps between its marks, so its centre is a mean and needn't be a level. Weight in a distant band can pull a mark far out, and the centre too.", "Densities of states are of both spins, and are converged to about 5%, except beside narrow peaks and in dips. Those at the Fermi level are averaged over about 0.1 eV, so beside a steep edge they take in its tail.", "The rest of the states lies in shells that aren't named, such as most elements' outer s, or in no orbital, as between the atoms. Most metals' empty p shells aren't projected on, so their neighbours' counts and shares take in part of that weight.", "The empty d shell of Ba is projected on for the shares, and not for the counts.", "The d shell of Ba is wide enough to take in part of the neighbours' states, so its weight at the Fermi level can be too high.", "These states are calculated without spin–orbit coupling, which would split Ba 5p."], "structure": {"cell": {"a": 4.825}, "sites": [["Ba", "1a", 0, 0, 0], ["Ru", "1b", 0.5, 0.5, 0.5], ["Al", "3c", 0, 0.5, 0.5]], "relaxed_in": "r²SCAN", "starting_structure": "a calculated one from the Alexandria database"}, "values": {"filled_shells": {"Ba 5p": {"electrons_per_atom": 5.9, "centre_eV": -13.83, "lower_mark_eV": -14.0, "upper_mark_eV": -12.6}, "Ru 4d": {"electrons_per_atom": 7.7, "centre_eV": -3.12, "lower_mark_eV": -4.7, "upper_mark_eV": -2.1}, "Al 3p": {"electrons_per_atom": 2.1, "centre_eV": -2.8, "lower_mark_eV": -7.0, "upper_mark_eV": -0.7}}, "states_at_the_fermi_level_per_eV_per_atom": 0.37, "mean_states_per_eV_per_atom_in_ranges_from_the_fermi_level": {"−1.5 to 0 eV": 0.32, "−0.3 to 0 eV": 0.41, "0 to 0.3 eV": 0.36, "0 to 1.5 eV": 0.39}, "shares_at_the_fermi_level_percent": {"Ba 5d": 43, "Al 3p": 29, "Ru 4d": 24, "the rest": 4}, "states_at_the_fermi_level_per_eV_per_atom_of_its_element": {"Ba 5d": 0.8, "Ru 4d": 0.46, "Al 3p": 0.18}}, "ground_state": {"method": "r²SCAN", "program": "our DFT code", "energy_above_hull_meV_per_atom": 91, "magnetic_order": "none"}, "notes_on_the_results": {"notes": ["Within 1.5 eV of the Fermi level the density of states, per eV and atom and averaged over about 0.1 eV, is highest (0.79) at +1.30 eV. Within 1.5 eV of the Fermi level it is lowest (0.19) at +0.60 eV."]}, "run_times": {"this_property": ["Our DFT code, r²SCAN single point with density of states, 2 runs (5 atoms, 8×8×8 k-mesh, 14×14×14 k-mesh for the density of states): 11 s each on 4 vCPUs (AMD EPYC).", "Of these, the runs added for the analysis of the shells (methods run: r²SCAN) used 44 vCPU-seconds.", "Of these, the runs added for the analysis of the Fermi level (methods run: r²SCAN) used 44 vCPU-seconds.", "A calculation may also rest on runs that weren't added for it."]}}